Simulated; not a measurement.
{"formula": "SrCuTeF", "space_group": "P4/nmm", "property": "point defect", "of": {"defect": "Cu on Sr's site"}, "method": {"name": "HSE06 supercell at one k-point, with the atoms held where r²SCAN left them after a search in PBEsol, and corrected for its size", "program": "VASP 6.6.1, with our DFT code for the band gap and the permittivities, and pydefect 0.10.1 for the correction", "known_error": "This sort of defect wasn't checked systematically, but donors' levels deeper than 0.1 eV were 0.3 eV from measured ones on average, and anion vacancies' 0.5 eV."}, "notes": ["Charges from +1 to −3 were calculated, in a supercell of 48 atoms whose images lie 9.5 Å apart. There, at one mean-value k-point, away from Γ, VASP relaxed 14 defect structures with PBEsol, and then, with r²SCAN, the best at each charge that the defect held. A relaxation stops, often at its first step in the second functional, once it is predicted to gain under 4 meV more in the first or 8 meV in the second, and that gain is counted. One that runs out of steps may have up to 50 meV left. The size correction (after Kumagai and Oba) uses a static permittivity of 12.1 to 13.1 by axis.", "Where Cu has a partly filled d or f shell, its levels are less sure, since its structures and spins come from semilocal functionals, and a hybrid too can misplace such a shell.", "The remaining notes are on the crystal's structure and ground state.", "r²SCAN puts Cu's and Ag's filled d levels too high, so such a compound's gap is typically 0.6 to 1.1 eV too narrow, and can close.", "With spin–orbit coupling a gap in r²SCAN is usually too narrow, so it needn't be nearer the real one than the gap without."], "caution": "Some of these results are doubtful; see the notes after them.", "values": {"host_band_gap_eV": 2.54, "stable_charges": null, "transition_levels": [{"charges": "0/-1", "above_valence_band_eV": null, "below_conduction_band_eV": null}, {"charges": "-1/-3", "above_valence_band_eV": null, "below_conduction_band_eV": null}]}, "structure": {"origin_choice": 2, "cell": {"a": 4.24, "c": 9.206}, "sites": [["Sr", "2c", 0.25, 0.25, 0.3542], ["Cu", "2a", 0.75, 0.25, 0], ["Te", "2c", 0.25, 0.25, 0.8262], ["F", "2b", 0.75, 0.25, 0.5]], "relaxed_in": "r²SCAN", "starting_structure": "a calculated one from the Materials Project"}, "ground_state": {"method": "r²SCAN", "program": "our DFT code", "energy_above_hull_meV_per_atom": 11, "magnetic_order": "none"}, "notes_on_the_results": {"notes": ["VASP then ran HSE06 on two of the defect's structures and on the perfect cell, with the atoms held. Those are the states that were stable in r²SCAN or might become so, with any other spin that lay lowest in PBEsol but that neither of the two could hold, and the hybrid hasn't tested any other charge. The valence-band top is the perfect cell's highest level, moved by r²SCAN's step from its k-point to the true top, and the gap of 2.5 eV is HSE06's by our DFT code. These values leave out spin–orbit coupling, which narrows the ground state's gap by 0.15 eV.", "As the Fermi level rises through the gap, the defect's charge seems to go from 0 to −1, then −3. (0/−1) isn't settled: at a charge of 0, its hole might trap itself in so polar a crystal, and no distortion that would trap it was calculated. (−1/−3) isn't settled: at a charge of −2, the search for a trapped hole found only one that has at most a quarter of its orbital on any one atom, and whose depth this method can't give. Such a carrier can still be a small polaron that one atom shares with its neighbours. By r²SCAN or r²SCAN+rVV10, with the self-interaction taken out, most that we examined had over two thirds of their orbital on seven atoms. Whatever that state's energy, the charges −1 and −3 cross 2.49 eV above the valence-band top and 0.05 eV below the conduction-band bottom. The charge of −1 may not be stable at all, since the state at a charge of −2 may lie lower. It isn't known whether the defect can turn positive.", "Counting from the valence-band top, the study from r²SCAN's energies, in the same gap, has (0/−1) not settled; (−1/−3) unsettled at 2.33 eV.", "At a charge of −1, it has 4 Cu at 2.51 Å and 5 Te at 2.64 to 3.08 Å, where Sr had 4 F at 2.51 Å and 4 Te at 3.43 Å (of which 4 F are now 4.38 to 4.40 Å away), and lies 2.2 Å off the site. At a charge of −3, it has 4 Cu at 2.36 to 2.68 Å, 1 F at 2.36 Å, 2 Te at 2.72 Å and 1 Sr at 3.24 Å, where Sr had 4 F at 2.51 Å and 4 Te at 3.43 Å (of which 2 Te are now 4.23 Å away and 3 F are now 3.35 to 4.05 Å away), and lies 1.3 Å off the site, and one Cu atom has moved 2.6 Å towards the defect's site.", "At a charge of −1 it has moved so far that it is really an interstitial beside a vacancy. Only the nearest neighbours are listed, so longer bonds may be left out.", "HSE06 often makes so wide a gap too narrow, by a few tenths of an eV or, in the widest, by over 2 eV, so levels may lie further from one edge or both than is given, and one just inside the true gap may be missed."]}, "run_times": {"this_property": ["Our DFT code, r²SCAN single point (8 atoms, 64 k-points): 6 s on 4 vCPUs (AMD EPYC).", "Our DFT code, HSE06 single point (8 atoms, 64 k-points): 17 s on 16 vCPUs (AMD EPYC).", "Our DFT code, r²SCAN single point with band energies (8 atoms, 128 k-points, bands at 4 k-points): 9 s on 4 vCPUs (AMD EPYC).", "Our DFT code, r²SCAN DFPT Γ-point phonons, permittivity and Born charges with their ground state (8 atoms, 100 k-points, further k-points of its own for the field's response): 28 s on 16 vCPUs (AMD EPYC).", "pydefect, finite-size charge corrections, 27 runs: 2 to 6 s each on 4 vCPUs (AMD EPYC), summing to 84 s.", "Its runs, timed or not, include those on the perfect crystal, and the semilocal search for the defect's structures."]}}